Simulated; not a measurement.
{"film": "Ir", "face": "Ir(111)", "precursor": "IrCl(CO)3", "co_reactants": ["CH3CH(CH3)OH"], "about": "A calculated cycle of thermal atomic layer deposition (ALD), in growth on one face of the film itself, so it says nothing of nucleation on another material. Its values are calculated, and use a measurement only where they say so. The precursor and the process may never have been tried, and volatility wasn't calculated. * marks an adsorbed species, (g) a gas and (s) a solid. Formulas show which atoms are joined, and no multiple bonds.", "caveat": "In rev-vdW-DF2's tests of this slab with Cl, CO and an adatom, a finer k-mesh than the energies' moved an energy of adsorption by up to 0.02 eV (1.0%), a wider cell (where the site was the same) by 0.05 eV (2.3%), and more held layers by 0.06 eV (2.9%), where the percentages are of those energies' mean size.", "series": ["Thermal ALD on Ir(111) with CH3CH(CH3)OH, in which the metal's precursor changes", "Thermal ALD on Ir(111) from IrCl(CO)3, in which the co-reactant changes", "Thermal ALD from IrCl(CO)3 and CH3CH(CH3)OH, in which the film or its face changes"], "conditions": "IrCl(CO)3 at 10 Pa for 2 s, then CH3CH(CH3)OH at 100 Pa for 10 s, each followed by 5 s in vacuum.", "method": {"slab": "The slab was cut from the crystal at rev-vdW-DF2's lattice (a = 3.859 Å), and is 11.1 Å thick, with its lowest 67% of atoms held.", "dft": "Plane-wave PAW DFT in our DFT code. Each adsorbed fragment and each step was calculated alone on a slab about 11 to 14 Å wide. Learned potentials proposed poses and paths, and rev-vdW-DF2 gave the structures and the adsorbates' harmonic vibrations. r²SCAN+rVV10, optB88-vdW and RPBE are single points on those. optB88-vdW is close kin to rev-vdW-DF2, so their agreement shows little. RPBE has no dispersion, and can leave a molecule unbound on those structures, which acts as a false barrier to its landing, so its kinetics means little for bulky precursors.", "network": "The steps were listed by rule: the loss of each ligand, the scissions of small fragments, chosen transfers of H and of ligands, and the ways to volatile products. A step outside that list may be faster. A metal complex or silane that any of our cycles doses is taken only in the pose in which it lands, even where a step makes it on the face. Some have a form that is lower by 0.2 to about 2 eV, so such a step can be far too slow. A larger ligand breaks down only by the one or two routes that a rough search with the learned potential PET-MAD found easiest, and takes H in one order. That choice matters: for one Ru precursor, adding other cycles' carbon fragments cut the growth 7 to 600 times, and the precursor's own deposition thousands of times.", "rates": "Harmonic transition-state theory, on the adsorbates' own modes less a saddle's lowest, with those under 50 cm⁻¹ raised to that, and ideal gases with their full entropy. There's no tunnelling, and equivalent paths count once. Diffusion and a molecule's landing in its adsorbed state are assumed to have no barrier. An atom joins or leaves a solid, with no barrier, as a bare adatom. On a flat face a lone one usually lies well above the solid, so the last ligand may leave more easily at a real step or island. A metal atom can also do so with one of the face's O, as at a kink, and in a further run with one halogen. Either can give etching, which may or may not be real. Where DFT's layers of a compound film's own elements, or of Al or Zn, gather into islands, atoms also pass straight between those and the solids, which can speed etching as well as growth, though a step's values are a lone adatom's. Other atoms first have to leave theirs.", "simulation": "Our own mean-field rate equations, with 15 sites a nm² and nothing fitted to measurements, ran from the clean face for up to 100 cycles. Residues can go on building up for thousands, so even a growth that isn't marked as still changing may later fall, or stop. By-products never return, one with a metal, Si or B but no C or H leaves no faster than its vapour pressure in that functional allows (where it isn't also a reactant, and the calculated solids and 100 Pa of O2 can make it up; RPBE's is often many powers of ten above the others', and can give false etching), and the face keeps its structure. In a cycle, residues stay on top and block the face, and a solid that their chemical potentials favour is only noted. The precursor was also run by itself, on the steps that all its cycles on this face share, and once more with its metal's carbides, nitrides, oxides and phosphides free to grow and one atomic layer of the film within reach. Any carbon of its own can also become graphite, with no barrier, in a third such run, and in no other. In those three its own O, and its N except on a nitride, are crowded as its other fragments are. No other solid has a surface of its own, so the model can miss the growth of an oxide that ends a real window. The cycles ended sooner only where they repeated exactly, or were very slow to integrate. Any others are marked as still changing if their deposit varied by over 5% plus 0.005 atoms a nm² in the last 30, unless they swing. A swing's mean can depend on the time steps. Bare foreign adatoms that are under 1e-20 a site name no solid, unless the face also holds islands of them, or bare carbon chains. A gas whose solids weren't calculated is assumed to have another halide's vapour pressure: IrCl3 takes IrI3's. In rev-vdW-DF2 at 300 °C, 37 pairs of one metal's like chlorides, bromides and iodides, of which at least one was under 100 Pa, differed by a mean 0.8 powers of ten (6% of the free energy of vaporisation), and Mo's and Rh's fluorides by up to 4.", "crowding": "A fragment's binding weakens as in DFT's layers of it, or of one with the same two or more atoms other than H, and steeply beyond the densest, which a small cell can make too sharp for a large ligand. Any other, and NH3, is raised by the layer's spreading pressure times its van der Waals footprint, and if it's volatile by at most its binding. Any attraction in DFT's layers is left out, unless single atoms gather into islands. A gas with a calculated vapour pressure counts as volatile above 1e-4 Pa, a sharp switch that can itself start or stop the growth. Only this cycle's own layers lend their curves, so another cycle on this face may crowd the same fragment differently. A molecule that may lie on top of the layer takes almost no room, so one that evaporates slowly can pile up past a layer. A metal complex's saddle is raised as its reactants are, and any other by the mean of its two sides. There are no hydrogen bonds between unlike species, so NH3 and H2O are hindered too much. In 5678 of our rev-vdW-DF2 calculations of a fragment or a saddle in a layer of another, made after this rule was chosen, the mean rise was 0.52 eV, and 0.80 eV by this rule, whose mean error was 0.50 eV (77% of the rises' mean size). 40% of those layers were of O, CO, Cl or F, and 75% on pure metals. A full layer can jam, since a step's products need their whole size in it, which can give a false lack of growth. Growth can be very sensitive to those sizes: making one residue 7% smaller cut one cycle's a hundredfold, and giving fragments that differ only in H their own sizes, in place of one, moved some onsets by over 200 K, in several functionals alike. The model also assumes that H crowds only H, that bare metal atoms crowd only each other, that a co-reactant's own O, N, halogen, Si, B, Al or Zn species crowd only each other (but for O beside a halide or oxide precursor), and that all the rest crowd each other. In DFT's layers those groups do crowd each other. The assumption stands in for a real layer's defects and for reactions on top of it, so the groups' amounts can add up to more than a real face holds. One further run has a single group. Where a layer was calculated in two cells, and its lone fragment binds more strongly in the wider one than in the narrower, that gain is left out, as is any smaller repulsion."}, "checks_against_measurements": ["This model missed our pass mark against published processes (70% of each outcome right, and temperatures within 50 K, better than guessing their median and 75% in order). So did an earlier version, whose cases guided its changes. It ran at its own doses, on flat faces, and is fitted to no case, but wasn't built blind to any. Growth counted, self-limited or not, at any temperature that the paper tried, unless one foreign solid stayed favoured. The figures are rev-vdW-DF2's. Its new cases are too few for a pass. Of 6 processes that grew the metal, it grew it in 3, but all of those are just old cases with one more dose. In 6 that grew an oxide or a nitride, it grew no metal, but nothing else either. For 7 precursors, its temperatures of decomposition were a mean 219 K from the published ones (42% of the absolute temperature; +162 K with its sign), or 120 K (23%; +40 K) if their carbon can become graphite, against 85 K for guessing their median. Many of the published ones are only upper bounds, and one is disputed. On the old cases, which are no test of the changes, it grew the metal in 19 of the 24 that did (RPBE in 4, and rev-vdW-DF2 in 2 if every adsorbate crowds every other), and wrongly in 3 of the 11 that didn't. It was off by 78 K (16%; +58 K) in 18 lowest reported temperatures of growth, against 47 K for guessing, and by 267 K (50%; +255 K) in 8 of decomposition, or 126 K (24%; +37 K) with graphite, against 86 K. Temperatures outside 50 to 650 °C count as those ends, and without graphite 9 of the 15 precursors didn't decompose below 650 °C. Most of the processes that grew the metal burn the ligands of Ru, Rh or Ir, and none confirms the model's growth from a chloride, or of a silicide or an aluminide.", "Against the tabulated enthalpies of 26 whole reactions of 12 precursors (halides, carbonyls and RuO₄), for each molecule of precursor, the mean absolute error was 1.57 eV (47% of the mean size) in rev-vdW-DF2, 1.59 (47%) in r²SCAN+rVV10, 1.94 (57%) in optB88-vdW and 1.76 (52%) in RPBE. Every one was too far uphill in every method, so the methods' spread doesn't show this error. VASP repeated three of them in all but RPBE, and was a further 0.05 to 0.36 eV uphill (2% to 13% of the error). In rev-vdW-DF2, 93 differences between them of over 0.3 eV (5.1 on average) were 15% off, and 95% had the right sign. So rev-vdW-DF2 missed our pass mark (0.5 eV and 15%). For 3 that burn two precursors' ligands, the mean absolute error was 5.53 eV (8.9% of the mean size) in rev-vdW-DF2, 4.46 (7.1%) in r²SCAN+rVV10, 5.67 (9.1%) in optB88-vdW and 4.88 (7.8%) in RPBE. So rev-vdW-DF2 missed our pass mark (the same).", "Against 15 barriers of small molecules on Ru, Rh, Ir and NiAl, derived from measurements (three are those of functionals that match molecular beams, one of them RPBE), the mean absolute error was 0.41 eV (46% of the mean size) in rev-vdW-DF2, 0.50 (55%) in r²SCAN+rVV10, 0.35 (39%) in optB88-vdW and 0.16 (18%) in RPBE. On average rev-vdW-DF2 put the 7 from the gas 0.56 eV (77%) too low, the 5 splittings on the surface 0.29 eV (31%) too low and the 3 recombinations 0.28 eV (22%) too high. In rev-vdW-DF2, 29 differences between them of over 0.2 eV (0.87 on average) were 58% off, and 86% had the right sign. So rev-vdW-DF2 missed our pass mark (0.2 eV and 25%, with differences under 50% off and 85% right in sign). RPBE met it. Trends between faces are barely tested. No measured case had a halogen, a precursor or a large ligand, or was on Mo or a silicide.", "Against 9 binding energies of H, O and small molecules on Ru, Rh and Ir, derived from measurements, the mean absolute error was 0.33 eV (29% of the mean size) in rev-vdW-DF2, 0.49 (43%) in r²SCAN+rVV10, 0.33 (29%) in optB88-vdW and 0.29 (25%) in RPBE. In rev-vdW-DF2, all of them were too strong. RPBE's error is mostly that of NH₃ and two alkanes, which it binds too weakly or not at all. In rev-vdW-DF2, 7 differences between them of over 0.2 eV (0.61 on average) were 25% off, and 100% had the right sign. So rev-vdW-DF2 missed our pass mark (0.2 eV and 25%, with differences under 50% off and 85% right in sign). Trends between faces are barely tested. No measured case had a halogen, a precursor or a large ligand, or was on Mo or a compound."], "this_network": {"fragments": 61, "steps": {"with a saddle": 88, "with an estimated top": 2, "dropped, since a fragment of theirs falls apart by itself": 1}, "layers": 11}, "how_steps_are_given": "Each functional's list is the reaction energy and the barrier (electronic, in eV), and log10 of the rate constant per second at 200, 300 and 400 °C. All are for the bare face, and count from reactants that lie apart, so crowding changes them. A rate is the constant times each reactant's coverage, and a landing's is for one site at its dose's pressure. The bonds and the prefactor are rev-vdW-DF2's, and the prefactor goes with the electronic barrier at 300 °C. The lists of fastest steps rank only scissions, chosen transfers and desorption, and not additions or most other reverse steps, which may be faster.", "cycle": {"simulation": "rev-vdW-DF2's at 200 °C", "outcome": "unlimited growth", "its last cycle's balance for each Ir atom, to two figures, without traces but with side reactions, which an endless supply of gas can make huge": "IrCl(CO)3(g) → Ir(s) + 0.5 Cl2(g) + 3 CO(g)", "doubt": "For its gases to leave at 200 °C, the model's crowding has to weaken their binding: Cl2's by at least 2.0 eV. On a real face they may stay, or react in another way.", "route": "One closed route along that cycle's net flows, for one unit of Ir. Others run beside it, so its net reaction needn't be the balance. On balance this route takes up no CH3CH(CH3)OH.", "net": {"reaction": "IrCl(CO)3(g) → Ir(s) + 1/2 Cl2(g) + 3 CO(g)", "electronic energy, and free energy at 200, 300 and 400 °C with each gas at 1 bar, in eV": {"rev-vdW-DF2": [2.79, 1.04, 0.71, 0.38], "r²SCAN+rVV10": [2.98, 1.23, 0.9, 0.57], "optB88-vdW": [2.81, 1.06, 0.72, 0.4], "RPBE": [2.94, 1.19, 0.85, 0.53]}, "agreement": "The functionals agree on the sign at 300 °C, where they differ by up to 0.19 eV, or 24% of its mean size.", "by_other_methods": {"about": "Enthalpy at 298 K, partly from measurement. The gases and the solid's free atoms are in each method, in Gaussians, with rev-vdW-DF2's vibrations. The atoms condense by their elements' measured enthalpies of sublimation (CRC Handbook, 2000), and a compound forms from its elements in rev-vdW-DF2. It has no spin–orbit coupling, whose lowering of a heavy atom would put deposition further downhill. No rate or simulation uses it. Against the tabulated enthalpies of 12 reductions of gaseous halides and oxides by H₂, the mean absolute error was 0.46 eV (20% of the mean size) in ωB97M-V, 0.55 (23%) in ωB97M(2) and 0.35 (15%) in CCSD(T). So ωB97M-V missed our pass mark (0.5 eV and 15%). On the 26 reactions by which the slabs' methods were checked, the mean absolute error was 0.72 eV (21% of the mean size) in ωB97M-V, 0.85 (25%) in ωB97M(2) and 0.32 (9.4%) in CCSD(T). On the 3 that burn ligands, the mean absolute error was 1.68 eV (2.7% of the mean size) in ωB97M-V, 1.68 (2.7%) in ωB97M(2) and 0.32 (2.1%) in CCSD(T) (on the 1 that gave a value). No scored case had Rh or Ir.", "enthalpy_at_25_°C_eV": {"CCSD(T)": 2.27, "ωB97M-V": 2.01, "ωB97M(2)": 2.8}}}, "doses": [{"dose": "IrCl(CO)3", "sum": "IrCl(CO)3(g) → Ir(s) + 1/2 Cl2(g) + 3 CO(g)", "steps": [{"step": "IrCl(CO)3(g) → IrCl(CO)3*", "rev-vdW-DF2": [-3.33, 0.0, 3.7, 3.6, 3.6], "r²SCAN+rVV10": [-3.95, 0.0, 3.7, 3.6, 3.6], "optB88-vdW": [-3.24, 0.0, 3.7, 3.6, 3.6], "RPBE": [-1.56, 0.0, 3.7, 3.6, 3.6]}, {"step": "IrCl(CO)3* → IrCl(CO)2* + CO*, with no saddle by assumption", "note": "Many starts of IrCl(CO)3* fell apart as they relaxed on the learned potential PET-MAD, so the simulation lets it split and rejoin with no saddle, beside any path that has one. DFT didn't test that.", "reaction_energy_eV": {"rev-vdW-DF2": -0.59, "r²SCAN+rVV10": -0.6, "optB88-vdW": -0.61, "RPBE": -0.77}}, {"step": "IrCl(CO)2* → IrCl(CO)* + CO*", "rev-vdW-DF2": [-0.39, 0.41, 8.8, 9.6, 10.1], "r²SCAN+rVV10": [-0.48, 0.4, 9.0, 9.7, 10.2], "optB88-vdW": [-0.37, 0.41, 8.9, 9.6, 10.2], "RPBE": [-0.35, 0.41, 8.9, 9.6, 10.2], "bonds_at_the_saddle": "Ir–C 3.17 Å", "log10_prefactor": 13.2}, {"step": "IrCl(CO)* → IrCl* + CO*", "rev-vdW-DF2": [-0.28, 0.41, 9.0, 9.8, 10.3], "r²SCAN+rVV10": [-0.27, 0.46, 8.5, 9.4, 10.0], "optB88-vdW": [-0.31, 0.37, 9.4, 10.1, 10.6], "RPBE": [-0.58, 0.18, 11.5, 11.8, 12.0], "bonds_at_the_saddle": "Ir–C 2.63 Å", "log10_prefactor": 13.4}, {"step": "IrCl* → Ir* + Cl*", "rev-vdW-DF2": [0.87, 1.1, 0.7, 2.8, 4.2], "r²SCAN+rVV10": [0.85, 1.14, 0.4, 2.5, 4.0], "optB88-vdW": [0.91, 1.09, 0.9, 2.9, 4.3], "RPBE": [1.25, 1.41, -2.5, 0.1, 2.0], "bonds_at_the_saddle": "Ir–Cl 3.48 Å", "log10_prefactor": 12.5}, {"step": "CO* → CO(g)", "times": "3", "rev-vdW-DF2": [2.18, 2.18, -6.5, -2.7, 0.0], "r²SCAN+rVV10": [2.43, 2.43, -9.2, -4.8, -1.8], "optB88-vdW": [2.13, 2.13, -6.0, -2.3, 0.4], "RPBE": [1.8, 1.8, -2.5, 0.7, 2.9], "log10_prefactor": 16.5}, {"step": "2 Cl* → Cl2(g)", "times": "1/2", "note": "No minimum was found for Cl2*, whose pieces stand for it.", "rev-vdW-DF2": [3.61, 3.61, -22.0, -15.5, -10.9], "r²SCAN+rVV10": [4.18, 4.18, -28.1, -20.5, -15.2], "optB88-vdW": [3.5, 3.5, -20.9, -14.6, -10.1], "RPBE": [2.54, 2.54, -10.6, -6.1, -2.9], "log10_prefactor": 16.2}, {"step": "Ir* → Ir(s)", "reaction_energy_eV": {"rev-vdW-DF2": -1.83, "r²SCAN+rVV10": -1.93, "optB88-vdW": -1.73, "RPBE": -1.72}}]}]}, "competing_reactions": {"fastest_steps_of_each_reactant_and_ligand": {"IrCl(CO)3*": [{"step": "IrCl(CO)3* → IrCl(CO)2* + CO*", "rev-vdW-DF2": [-0.59, 0.02, 12.4, 12.5, 12.5], "r²SCAN+rVV10": [-0.6, 0.02, 12.4, 12.4, 12.5], "optB88-vdW": [-0.61, 0.03, 12.4, 12.4, 12.4], "RPBE": [-0.77, 0.02, 12.4, 12.5, 12.5], "bonds_at_the_saddle": "Ir–C 2.74 Å", "log10_prefactor": 12.7}, {"step": "IrCl(CO)3* → Ir(CO)3* + Cl*", "rev-vdW-DF2": [-0.18, 0.13, 11.3, 11.5, 11.7], "r²SCAN+rVV10": [-0.14, 0.19, 10.6, 11.0, 11.2], "optB88-vdW": [-0.15, 0.15, 11.1, 11.3, 11.5], "RPBE": [-0.35, 0.11, 11.5, 11.7, 11.8], "bonds_at_the_saddle": "Ir–Cl 2.79 Å", "log10_prefactor": 12.7}, {"step": "IrCl(CO)3* + H* → Ir(CO)3* + HCl*", "rev-vdW-DF2": [1.0, 1.1, 2.3, 4.2, 5.6], "r²SCAN+rVV10": [1.22, 1.29, 0.2, 2.6, 4.2], "optB88-vdW": [0.96, 1.11, 2.1, 4.1, 5.6], "RPBE": [0.6, 0.95, 3.9, 5.6, 6.8], "bonds_at_the_saddle": "Ir–Cl 3.61 Å, Cl–H 1.36 Å", "log10_prefactor": 13.9}, {"step": "IrCl(CO)3* → IrCl(CO)3(g)", "rev-vdW-DF2": [3.33, 3.33, -16.6, -10.5, -6.3], "r²SCAN+rVV10": [3.95, 3.95, -23.2, -16.0, -11.0], "optB88-vdW": [3.24, 3.24, -15.6, -9.7, -5.6], "RPBE": [1.56, 1.56, 2.3, 5.0, 6.9], "log10_prefactor": 18.7}], "CH3CH(CH3)OH*": [{"step": "CH3CH(CH3)OH* → CH3CH(CH3)OH(g)", "rev-vdW-DF2": [0.86, 0.86, 8.1, 9.6, 10.6], "r²SCAN+rVV10": [1.09, 1.09, 5.7, 7.6, 8.9], "optB88-vdW": [0.91, 0.91, 7.6, 9.1, 10.2], "RPBE": [-0.03, 0.0, 13.0, 13.1, 13.1], "log10_prefactor": 17.2}, {"step": "CH3CH(CH3)OH* → CH3CH(CH3)O* + H*", "rev-vdW-DF2": [0.05, 0.71, 7.0, 8.0, 8.6], "r²SCAN+rVV10": [-0.05, 0.75, 6.6, 7.6, 8.3], "optB88-vdW": [0.05, 0.75, 6.6, 7.6, 8.3], "RPBE": [0.33, 0.9, 5.0, 6.3, 7.2], "bonds_at_the_saddle": "O–H 1.46 Å", "log10_prefactor": 14.2}, {"step": "CH3CH(CH3)OH* → CH3C(CH3)OH* + H*", "rev-vdW-DF2": [-0.17, 0.8, 6.6, 7.8, 8.7], "r²SCAN+rVV10": [-0.3, 0.85, 6.1, 7.4, 8.4], "optB88-vdW": [-0.1, 0.86, 5.9, 7.3, 8.3], "RPBE": [0.25, 0.94, 5.1, 6.6, 7.7], "bonds_at_the_saddle": "C–H 1.86 Å", "log10_prefactor": 14.9}], "CO*": [{"step": "CO* → CO(g)", "values": "as above"}, {"step": "CO* → C* + O*", "rev-vdW-DF2": [1.25, 3.12, -20.5, -14.8, -10.8], "r²SCAN+rVV10": [1.18, 3.24, -21.8, -15.9, -11.8], "optB88-vdW": [1.36, 3.23, -21.7, -15.8, -11.7], "RPBE": [1.66, 3.49, -24.5, -18.1, -13.6], "bonds_at_the_saddle": "C–O 1.82 Å", "log10_prefactor": 12.6}]}, "the_precursor_alone": {"about": "One dose and purge of the precursor on the clean face at 400 °C, in rev-vdW-DF2's simulation.", "gases_given_off_less_taken_up_per_nm2": {"CO(g)": 6700, "IrCl(CO)3(g)": -2200, "Cl2(g)": 1100, "Cl(g)": 0.019}, "left_on_each_nm2": {"Cl*": 7.8}, "doubt": "For its gases to leave at 400 °C, the model's crowding has to weaken their binding: Cl2's by at least 1.3 eV. On a real face they may stay, or react in another way.", "one_of_its_routes": "IrCl(CO)3(g) → Ir(s) + 1/2 Cl2(g) + 3 CO(g)", "steps": [{"step": "IrCl(CO)3(g) → IrCl(CO)3*", "values": "as above"}, {"step": "IrCl(CO)3* → IrCl(CO)2* + CO*, with no saddle by assumption", "values": "as above"}, {"step": "IrCl(CO)2* → IrCl(CO)* + CO*", "values": "as above"}, {"step": "IrCl(CO)* → IrCl* + CO*", "values": "as above"}, {"step": "IrCl* → Ir* + Cl*", "values": "as above"}, {"step": "CO* → CO(g)", "times": "3", "values": "as above"}, {"step": "2 Cl* → Cl2(g)", "times": "1/2", "values": "as above"}, {"step": "Ir* → Ir(s)", "values": "as above"}]}, "by_thermodynamics": {"about": "Each reactant's most favourable overall reaction by itself or with the film, whatever its rate, among the calculated solids and this network's gases, by rev-vdW-DF2's free energy at 300 °C.", "IrCl(CO)3": {"reaction": "IrCl(CO)3(g) → Ir(s) + 3/2 C(s) + 3/2 CO2(g) + 1/2 Cl2(g)", "electronic energy, and free energy at 200, 300 and 400 °C with each gas at 1 bar, in eV": {"rev-vdW-DF2": [-1.01, -1.26, -1.31, -1.36], "r²SCAN+rVV10": [-1.0, -1.25, -1.3, -1.35], "optB88-vdW": [-0.83, -1.08, -1.13, -1.18], "RPBE": [-0.26, -0.51, -0.56, -0.61]}, "agreement": "The functionals agree on the sign at 300 °C, where they differ by up to 0.75 eV, or 70% of its mean size."}, "CH3CH(CH3)OH": {"reaction": "CH3CH(CH3)OH(g) → 1/2 C(s) + 1/2 CO2(g) + 2 CH4(g)", "electronic energy, and free energy at 200, 300 and 400 °C with each gas at 1 bar, in eV": {"rev-vdW-DF2": [-0.65, -1.7, -1.89, -2.07], "r²SCAN+rVV10": [-0.63, -1.68, -1.87, -2.05], "optB88-vdW": [-0.7, -1.75, -1.94, -2.12], "RPBE": [-0.94, -1.99, -2.18, -2.36]}, "agreement": "The functionals agree on the sign at 300 °C, where they differ by up to 0.31 eV, or 16% of its mean size."}}, "decomposition_in_the_gas": {"method": "Single points in Gaussian bases in our DFT code, on PBE0-D3(BJ) structures, for the single steps that a search with the learned potential OrbMol-v2 found likeliest. Saddles have transition-state theory's rates, and bonds that break without one a ceiling, from rejoining at every collision. The rates are for 10 Pa of the vapour in 100 Pa of N2, and are forward ones alone, so less is lost where the products rejoin. Surfaces, chains and routes of several steps aren't counted, and can be far faster. Against 5 measured rates of silanes' and aluminium alkyls' eliminations at high pressure, the rates were off by a mean factor of 18.1 in ωB97M-V, 19.8 in PBE0-D3(BJ) and 86.0 in r²SCAN-D4. As free-energy barriers, in ωB97M-V, 8 differences between them of over 0.2 eV (0.68 on average) were 29% off, and 100% had the right sign. So ωB97M-V missed our pass mark (tenfold, with differences under 50% off and 85% right in sign). No transition metal's rate was checked, nor the slowing at low pressure. These rates aren't in the simulation.", "IrCl(CO)3": {"fastest_at_400_°C": "IrCl(CO)3 → IrCl(CO)2 + CO", "log10 of a ceiling on the calculated channels' forward rate per second at 200, 300 and 400 °C": {"ωB97M-V": [0.7, 2.7, 3.9], "PBE0-D3(BJ)": [-0.1, 2.1, 3.5], "r²SCAN-D4": [0.0, 2.2, 3.6], "ωB97M(2)": [0.2, 2.4, 3.7], "CCSD(T)": [1.0, 2.9, 4.1]}}, "CH3CH(CH3)OH": {"fastest_at_400_°C": "CH3CH(CH3)OH → CH3CHCH2 + H2O", "log10 of the calculated channels' forward rate per second at 200, 300 and 400 °C": {"ωB97M-V": [-16.1, -10.9, -7.3], "PBE0-D3(BJ)": [-15.7, -10.5, -6.9], "r²SCAN-D4": [-14.0, -9.2, -5.6], "ωB97M(2)": [-16.6, -11.3, -7.6], "CCSD(T)": [-16.9, -11.6, -7.8]}}}}, "simulated_growth": {"about": "Simulated every 25 °C. Growth is the metal's atoms a nm² in the last cycle, and counts from 0.15. It's unlimited, as in chemical vapour deposition, if it's over 30 or if a dose of the precursor by itself still deposits over a quarter as much after 200 to 1,900 s of it, on the shared steps, which lack any traps or routes that this cycle's add. That deposit may then still be changing, by tenfold or more. What one reactant deposits otherwise is named at about that share, and etching is a net loss of the metal. Such rates assume an endless supply of gas. Self-limited growth needn't be saturated, since the cycle may clear the residues that stop a reactant by itself. A window is where growth is self-limited, the metal's share of the deposit is within 9 at.% of the film's, the precursor doesn't go on depositing with its residues, and no foreign solid is named. One is named only if it's favoured at the end of every dose (in unlimited growth, of the precursor's), among the elements and the incomplete set of compounds, nearly all binary, that were calculated. The face also has to hold over one atom a nm² of each of its foreign elements, even if only in whole ligands, so a solid may be favoured within a window too. Of several, the one that gains most for each of its atoms is named, though another may be more stable. All four functionals put every checked deposition from a halide, a carbonyl or RuO4 too far uphill, by about half of its enthalpy's mean size, so a lack of growth, or etching, may be false even where they agree.", "doubt": "The precursor's carbon has no sink in the model's main runs, so any that stays shuts the face, and limits the growth by assumption. A lack of deposition by the precursor alone, or a window's upper end, is therefore no sign that it's stable. In the other limit, if its carbon can also become graphite with no barrier, which may be too easy, the precursor alone first goes on depositing at 200 °C in rev-vdW-DF2. Only bare C atoms and chains become graphite, so any other fragments can jam the face, and delay that by over 100 K. IrCl3 (which is assumed to be as volatile as IrI3) leaves as fast as its vapour pressure in the model allows at 525 to 625 °C in rev-vdW-DF2; 575 to 650 °C in r²SCAN+rVV10; 550 to 650 °C in optB88-vdW. That rate is an upper bound, and the pressure can be several powers of ten off, so any etching, onset or end of growth there is unsure. At 200 to 250 °C in rev-vdW-DF2; 250 to 300 °C in r²SCAN+rVV10; 200 to 250 °C in optB88-vdW the face grows under a layer of IrCl3*, whose volatility is assumed and whose size is rough, so that growth may be false.", "rev-vdW-DF2": {"outcomes": {"50 to 175 °C": "no growth of Ir", "200 to 275 °C": "unlimited growth", "300 to 650 °C": "unlimited growth, with solid C favoured"}, "°C": [100, 150, 200, 250, 300, 350, 400], "Ir in a cycle": [0, 0.0097, 0.26, 4.1, 35, 280, 1800], "Ir from the precursor alone, with no sink for its carbon": [0.019, 0, 0.16, 3.2, 39, 340, 2200], "Ir from the precursor alone, if its residues can form solids, and its carbon graphite, with no barrier": [0.019, 0, 0.16, 3.2, 39, 340, 2200], "still_changing_in_the_last_cycle": "100 °C", "earlier_cycles_that_did_grow_where_the_last_doesn't,_if_ten_or_more": {"100 °C": 18}, "C left in broken ligands by its first dose": [0, 0, 0, 0, 0, 0, 0], "at_175_°C_where_the_cycles_give_no_growth": {"left_on_each_nm2": {"IrCl3*": 3.4, "Cl*": 0.1}, "most_limiting_step": "IrCl* → Ir* + Cl*, in the dose and purge of CH3CH(CH3)OH. Its barrier on the bare face is 1.10 eV. Made ten times faster both ways, it raises the growth a few cycles later from 0.052 to 0.13, the most of 8 tried that pile up no residue. Over the last 20 of 200 more cycles the mean growth is 0.13 with that haste, and 0.052 without. It makes a bare adatom, which real growth may not need."}}, "r²SCAN+rVV10": {"outcomes": {"50 to 75 °C": "no growth of Ir", "100 °C": "no growth of Ir, with solid C favoured", "125 to 225 °C": "no growth of Ir", "250 to 325 °C": "unlimited growth", "350 to 650 °C": "unlimited growth, with solid C favoured"}, "°C": [100, 150, 200, 250, 300, 350, 400], "Ir in a cycle": [0.017, 0, 0.014, 0.26, 3.3, 23, 160], "Ir from the precursor alone, with no sink for its carbon": [0.021, 0, 0.0072, 0.16, 2.5, 26, 190], "Ir from the precursor alone, if its residues can form solids, and its carbon graphite, with no barrier": [0.021, 0, 0.0072, 0.16, 2.5, 26, 190], "C left in broken ligands by its first dose": [0, 0, 0, 0, 0, 0, 0], "at_225_°C_where_the_cycles_give_no_growth": {"left_on_each_nm2": {"IrCl3*": 3.4, "Cl*": 0.11}, "most_limiting_step": "IrCl* → Ir* + Cl*, in the dose and purge of IrCl(CO)3. Its barrier on the bare face is 1.14 eV. Made ten times faster both ways, it raises the growth a few cycles later from 0.061 to 0.16, the most of 8 tried that pile up no residue. Over the last 20 of 200 more cycles the mean growth is 0.16 with that haste, and 0.061 without. It makes a bare adatom, which real growth may not need."}}, "optB88-vdW": {"outcomes": {"50 to 125 °C": "no growth of Ir", "150 °C": "self-limited growth", "175 °C": "no growth of Ir", "200 to 275 °C": "unlimited growth", "300 to 650 °C": "unlimited growth, with solid C favoured"}, "°C": [100, 150, 200, 250, 300, 350, 400], "Ir in a cycle": [0, 6.7, 0.24, 3.7, 32, 270, 1700], "Ir from the precursor alone, with no sink for its carbon": [0.029, 0, 0.14, 2.8, 34, 300, 2000], "Ir from the precursor alone, if its residues can form solids, and its carbon graphite, with no barrier": [0.029, 0, 0.14, 2.8, 34, 300, 2000], "earlier_cycles_that_did_grow_where_the_last_doesn't,_if_ten_or_more": {"100 °C": 19}, "C left in broken ligands by its first dose": [0, 0, 0, 0, 0, 0, 0], "at_125_°C_where_the_cycles_give_no_growth": {"left_on_each_nm2": {"IrCl3*": 3.4}, "most_limiting_step": "IrCl* → Ir* + Cl*, in the dose and purge of CH3CH(CH3)OH. Its barrier on the bare face is 1.09 eV. Made ten times faster both ways, it raises the growth a few cycles later from 0.00099 to 0.0027, the most of 8 tried that pile up no residue. Over the last 20 of 200 more cycles the mean growth is 0.0026 with that haste, and 0.00098 without. It makes a bare adatom, which real growth may not need."}}, "RPBE": {"outcomes": {"50 to 175 °C": "no growth of Ir", "200 to 650 °C": "unlimited growth"}, "°C": [100, 150, 200, 250, 300, 350, 400], "Ir in a cycle": [0, 0.0068, 0.39, 5.2, 19, 120, 700], "Ir from the precursor alone, with no sink for its carbon": [0, 0, 0.13, 2.8, 19, 120, 700], "Ir from the precursor alone, if its residues can form solids, and its carbon graphite, with no barrier": [0, 0, 0.13, 2.8, 19, 120, 700], "C left in broken ligands by its first dose": [0, 0, 0, 0, 0, 0, 0], "at_175_°C_where_the_cycles_give_no_growth": {"left_on_each_nm2": {"IrCl*": 5.4, "IrCl2*": 0.065}, "most_limiting_step": "IrCl* → Ir* + Cl*, in the dose and purge of CH3CH(CH3)OH. Its barrier on the bare face is 1.41 eV. Made ten times faster both ways, it raises the growth a few cycles later from 0.057 to 0.5, the most of 7 tried that pile up no residue. Over the last 20 of 200 more cycles the mean growth is 0.5 with that haste, and 0.057 without. It makes a bare adatom, which real growth may not need."}}, "rev-vdW-DF2, if every adsorbate crowds every other": {"50 to 175 °C": "no growth of Ir", "200 to 325 °C": "unlimited growth", "350 to 650 °C": "unlimited growth, with solid C favoured"}, "rev-vdW-DF2, if a metal atom can join or leave the film with one halogen, as at a kink": {"50 to 75 °C": "no growth of Ir", "100 to 275 °C": "unlimited growth", "300 to 650 °C": "unlimited growth, with solid C favoured"}}, "one_simulated_cycle": {"about": "Cycle 4 of rev-vdW-DF2's simulation at 200 °C, on each nm². Only the largest amounts are given.", "doses": [{"dose": "IrCl(CO)3", "gases_given_off_less_taken_up": {"CO(g)": 0.77, "IrCl(CO)3(g)": -0.26, "Cl2(g)": 0.098}, "left_after_its_purge": {"IrCl3*": 3.3, "Cl*": 0.18}}, {"dose": "CH3CH(CH3)OH", "gases_given_off_less_taken_up": {"Cl2(g)": 0.029}, "left_after_its_purge": {"IrCl3*": 3.2, "Cl*": 0.42}}]}, "simulated_window_up_to_400_°C": {"rev-vdW-DF2": "none", "r²SCAN+rVV10": "none", "optB88-vdW": "150 °C", "RPBE": "none", "agreement": "The functionals disagree on whether there is one.", "rev-vdW-DF2, if every adsorbate crowds every other": "none", "rev-vdW-DF2, if a metal atom can join or leave the film with one halogen, as at a kink": "none", "what the precursor's own deposition leaves of each window if its carbon can also become graphite with no barrier": {"optB88-vdW": "150 °C"}}}